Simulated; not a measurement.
{"formula": "Ba5In", "space_group": "P4/mmm", "property": "altermagnetism and spin splitting", "method": {"name": "r²SCAN", "program": "dft", "known_error": "Its classing of a given order agreed with a second analysis for all 137 antiferromagnets in our tests, so it is as sure as the calculated order and structure."}, "caution": "The crystal's structure or ground state is in some doubt; see the notes after the results.", "structure": {"cell": {"a": 4.276, "c": 19.04}, "sites": [["Ba", "1a", 0, 0, 0], ["Ba", "2g", 0, 0, 0.3924], ["Ba", "2h", 0.5, 0.5, 0.193], ["In", "1d", 0.5, 0.5, 0.5]], "relaxed_in": "r²SCAN", "starting_structure": "a calculated one from the Alexandria database"}, "values": {"is_altermagnet": false, "largest_spin_moment_within_a_sphere_μB": 0.22}, "ground_state": {"method": "r²SCAN", "program": "dft", "energy_above_hull_meV_per_atom": 24, "magnetic_order": "antiferromagnetic"}, "notes_on_the_results": {"notes": ["In the calculated order, spins are parallel out to 18.14 Å, and opposed in all of the In–In pairs at 19.04 Å and in none at 19.12 Å. The real crystal's pattern can be another.", "It isn't an altermagnet, since a translation takes one spin's atoms to the other's, which makes the two spins' bands the same at every k-point. None of the orders that were searched is one.", "The remaining notes are on the crystal's structure and ground state.", "DFT often gives a metal weak moments that the real one lacks, so this one's may not be real."]}}